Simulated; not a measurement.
{"conductor": "Al (fcc)", "boundary": "Σ19 (532)[-111] symmetric tilt boundary", "disorientation_deg": 46.8, "series": ["The resistance of grain boundaries in Al (fcc): symmetric tilt about [-111]", "The resistance of the Σ19 (532)[-111] symmetric tilt boundary in cubic conductors"], "method": "Landauer transmission at zero bias between two semi-infinite perfect crystals, from plane-wave PAW DFT in our DFT code, in r²SCAN, PBEsol and LAK (the meta-GGA of Lebeda, Aschebrock and Kümmel), all on one structure. The junction's potential comes from a slab of 307 atoms, with about 15 Å or more of each crystal, k-points that span 38 Å or more, a Gaussian smearing of 0.1 eV and no search for lower electronic states. Each crystal's potential comes from a bulk run of its own. The plane waves fade out smoothly around 300 eV in r²SCAN, 300 eV in PBEsol and 570 eV in LAK. The conductance per area, G, is averaged over the electrons' energies at 300 K, with the atoms at rest, and is summed over 431 inequivalent k-points in r²SCAN, which the program refined. With G₁ and G₂ the perfect crystals' ballistic conductances, the specific resistance is 1/G − (1/G₁ + 1/G₂)/2, a formula that takes the arriving electrons' directions to be randomised. 1 fΩ m² is 10⁻¹⁵ Ω m². In r²SCAN, PBEsol and LAK we left out the program's second self-consistent run, at 300 K and on refined k-points.", "structure_found_by": "The clean boundary is flat, ordered and at 0 K. 1,086 trials on interatomic potentials, ranked by the learned potential PET-MAD, proposed its forms. r²SCAN relaxed the best in a periodic bicrystal, whose boundaries are about 14 Å apart, and this is the lowest that ended soundly, or the simplest that ties with it. It was then set between two perfect crystals at r²SCAN's lattice, which were held at the offset of that bicrystal's grains, and r²SCAN relaxed the 20 Å between them again, in a slab with about 7 Å or more of each.", "tests": "On 15 ordered grain boundaries in 11 conductors, 25 Å of each crystal in the slab changed the resistance by at most 0.5%. Relaxing a region about 10 Å thicker around each of those boundaries changed its resistance by at most 2%. As a second code, SIESTA with TBtrans repeated 200 of our smaller ordered boundaries in PBEsol, on the same structures and by the same formula. Of those, 95 had a guest, and 183 were drawn at random. It gave no result on 2 more. Our DFT code's whole resistance differed from SIESTA's by a median 1.3%, and by at most 20%.", "lab_check": "This method missed its lab check. As a share of what measured polycrystals show for each boundary crossed, which is itself uncertain by up to twofold, the median resistance of clean coincidence boundaries was about 90% in Al, 20% in Cu and 20% in Ni. Against less certain measurements it was about 50% in Au and 80% in Mo. Aluminium's coherent twin resisted 9 times as much as in its one measurement, in each of two programs. Earlier studies by this method missed too, as real boundaries in bulk metals resisted more than the calculated ones.", "results": {"r²SCAN": {"specific_resistance_fOhm_m2": 0.351, "conductance_per_fOhm_m2": 0.942, "perfect_crystal's_ballistic_conductance_per_fOhm_m2": 1.41, "percent_of_channels_reflected": 33.1, "program's_estimate_of_the_k_sum's_error_in_the_conductance_percent": 0.8}, "PBEsol": {"specific_resistance_fOhm_m2": 0.313, "conductance_per_fOhm_m2": 1.015, "perfect_crystal's_ballistic_conductance_per_fOhm_m2": 1.49, "percent_of_channels_reflected": 31.8, "program's_estimate_of_the_k_sum's_error_in_the_conductance_percent": 0.9}, "LAK": {"specific_resistance_fOhm_m2": 0.363, "conductance_per_fOhm_m2": 0.9197, "perfect_crystal's_ballistic_conductance_per_fOhm_m2": 1.38, "percent_of_channels_reflected": 33.4, "program's_estimate_of_the_k_sum's_error_in_the_conductance_percent": 0.7}}, "range_across_methods_as_percent_of_their_mean": 14.6, "resistivity_that_one_such_boundary_across_a_line_every_10_nm_would_add_uOhm_cm": {"r²SCAN": 3.51, "PBEsol": 3.13, "LAK": 3.63}, "copper_calculated_likewise": {"boundary": "Σ19 (532)[-111] symmetric tilt boundary", "specific_resistance_fOhm_m2": {"r²SCAN": 0.162, "PBEsol": 0.161, "LAK": 0.167}, "this_boundary's_over_that": {"r²SCAN": 2.2, "PBEsol": 1.9, "LAK": 2.2}}, "the_boundary": {"about": "In r²SCAN, for the clean boundary in the periodic bicrystal. A bond joins atoms within 3.41 Å. An atom is disturbed if its neighbours lie, as a root mean square, over a tenth of the shortest bond from their places in either grain.", "lattice_constants_A": [3.995, 3.995, 3.995], "energy_J_m2": 0.654, "excess_volume_A3_per_A2": 0.45, "repeat's_area_A2": 98.4, "the_boundary's_plane_is": "no mirror or glide plane", "disturbed_atoms_per_nm2": 31.5, "net_bonds_missing_per_nm2": 14.2, "shortest_distances_A": {"bicrystal": {"Al–Al": 2.56}, "bulk": {"Al–Al": 2.82}}}, "its_electrons": {"method": "r²SCAN", "percent_reflected_at_0.15_eV_below_the_Fermi_level_at_it_and_0.15_eV_above": [32, 33, 33]}, "structure": {"repeat_in_the_plane_A": [[6.9189, 0.0, 0.0], [2.3063, 14.2171, 0.0]], "lower_crystal": {"fills_the_heights_below_A": 4.019, "vectors_A": [[6.9189, 0.0, 0.0], [-2.3063, 7.1085, 0.0], [0.0, -2.806, 0.324]], "atoms_A": [["Al", 3.679, 6.448, 7.098]]}, "atoms_between_A": [["Al", 5.99, 3.268, 4.184], ["Al", 3.683, 10.371, 4.188], ["Al", 5.995, 0.455, 4.511], ["Al", 3.69, 7.565, 4.518], ["Al", 8.299, 11.866, 4.83], ["Al", 3.686, 4.765, 4.832], ["Al", 8.304, 9.063, 5.16], ["Al", 3.689, 1.963, 5.155], ["Al", 1.387, 6.261, 5.481], ["Al", 5.996, 13.364, 5.476], ["Al", 1.387, 3.458, 5.806], ["Al", 5.999, 10.556, 5.812], ["Al", 1.39, 0.643, 6.135], ["Al", 6.007, 7.754, 6.147], ["Al", 3.697, 12.046, 6.454], ["Al", 6.007, 4.955, 6.45], ["Al", 3.699, 9.243, 6.791], ["Al", 6.004, 2.143, 6.765], ["Al", 8.304, 13.54, 7.093], ["Al", 3.699, 6.445, 7.114], ["Al", 3.698, 3.647, 7.421], ["Al", 8.314, 10.735, 7.422], ["Al", 3.694, 0.821, 7.74], ["Al", 1.39, 7.926, 7.763], ["Al", 5.998, 12.216, 8.075], ["Al", 1.399, 5.128, 8.083], ["Al", 1.381, 2.332, 8.41], ["Al", 5.996, 9.432, 8.44], ["Al", 3.693, 13.728, 8.717], ["Al", 6.006, 6.642, 8.753], ["Al", 6.008, 3.851, 9.012], ["Al", 3.703, 10.918, 9.073], ["Al", 5.993, 0.999, 9.34], ["Al", 3.69, 8.109, 9.407], ["Al", 8.314, 12.395, 9.678], ["Al", 3.71, 5.336, 9.736], ["Al", 3.683, 2.536, 9.97], ["Al", 8.299, 9.629, 9.996], ["Al", 5.996, 13.884, 10.311], ["Al", 1.391, 6.785, 10.368], ["Al", 1.4, 4.037, 10.74], ["Al", 6.0, 11.127, 10.766], ["Al", 1.358, 1.211, 11.013], ["Al", 5.974, 8.33, 11.079], ["Al", 3.726, 12.634, 11.32], ["Al", 6.027, 5.55, 11.358], ["Al", 6.0, 2.748, 11.5], ["Al", 3.706, 9.787, 11.679], ["Al", 8.304, 14.026, 11.901], ["Al", 3.686, 7.012, 12.106], ["Al", 3.717, 4.206, 12.299], ["Al", 8.303, 11.278, 12.299], ["Al", 3.694, 1.344, 12.421], ["Al", 1.398, 8.486, 12.473], ["Al", 1.471, 5.746, 13.27], ["Al", 6.166, 12.824, 13.289], ["Al", 1.506, 2.892, 13.411], ["Al", 5.976, 9.94, 13.54], ["Al", 1.356, 0.016, 13.693], ["Al", 5.88, 7.126, 13.744], ["Al", 3.728, 11.495, 13.805], ["Al", 6.05, 4.329, 13.834], ["Al", 6.057, 1.594, 13.862], ["Al", 3.37, 1.377, 15.008], ["Al", 7.944, 8.418, 15.013], ["Al", 7.972, 11.225, 15.033], ["Al", 3.303, 4.234, 15.059], ["Al", 3.339, 7.007, 15.15], ["Al", 7.75, 13.885, 15.52], ["Al", 3.296, 9.762, 15.815], ["Al", 5.505, 2.816, 16.065], ["Al", 3.251, 12.672, 16.154], ["Al", 5.579, 5.596, 16.152], ["Al", 0.879, 1.238, 16.288], ["Al", 5.567, 8.356, 16.338], ["Al", 5.584, 11.168, 16.543], ["Al", 0.961, 4.054, 16.625], ["Al", 7.897, 6.781, 17.116], ["Al", 5.521, 13.91, 17.137], ["Al", 7.861, 9.644, 17.439], ["Al", 3.184, 2.545, 17.469], ["Al", 3.26, 5.344, 17.676], ["Al", 7.853, 12.383, 17.766], ["Al", 3.262, 8.109, 18.045], ["Al", 5.543, 0.995, 18.1], ["Al", 3.274, 10.935, 18.373], ["Al", 5.553, 3.881, 18.487], ["Al", 3.232, 13.759, 18.718], ["Al", 5.564, 6.672, 18.711], ["Al", 5.559, 9.457, 18.988], ["Al", 0.915, 2.342, 19.011], ["Al", 5.549, 12.222, 19.355], ["Al", 0.955, 5.126, 19.362], ["Al", 7.87, 7.941, 19.68], ["Al", 3.239, 0.835, 19.693], ["Al", 7.873, 10.743, 20.019], ["Al", 3.242, 3.658, 20.019], ["Al", 3.256, 6.452, 20.33], ["Al", 7.857, 13.548, 20.35], ["Al", 3.26, 9.256, 20.649], ["Al", 5.553, 2.148, 20.682], ["Al", 3.251, 12.063, 20.983], ["Al", 5.56, 4.976, 21.013], ["Al", 0.939, 0.655, 21.309], ["Al", 5.562, 7.772, 21.301], ["Al", 5.558, 10.563, 21.625], ["Al", 0.941, 3.457, 21.632], ["Al", 5.558, 13.37, 21.956], ["Al", 7.87, 6.27, 21.958], ["Al", 3.251, 1.969, 22.283], ["Al", 7.873, 9.073, 22.28], ["Al", 3.247, 4.779, 22.612], ["Al", 7.861, 11.881, 22.612], ["Al", 3.251, 7.582, 22.933], ["Al", 5.552, 0.468, 22.942], ["Al", 3.251, 10.387, 23.258], ["Al", 5.556, 3.282, 23.264], ["Al", 3.247, 13.188, 23.579], ["Al", 5.553, 6.088, 23.586], ["Al", 0.937, 1.779, 23.9], ["Al", 5.551, 8.89, 23.898], ["Al", 0.936, 4.59, 24.231], ["Al", 5.547, 11.695, 24.228]], "upper_crystal": {"fills_the_heights_above_A": 24.396, "vectors_A": [[-6.9189, 0.0, 0.0], [2.3063, -7.1085, 0.0], [0.0, 2.806, 0.324]], "atoms_A": [["Al", 5.546, 7.769, 21.318]]}}, "run_times": ["r²SCAN relaxation between two leads, in our DFT code (211 atoms): 367 s on 32 vCPUs (Intel Xeon).", "r²SCAN transmission in our DFT code (307 atoms): 251 s on one H100.", "PBEsol transmission in our DFT code (307 atoms): 228 s on one H100.", "LAK transmission in our DFT code (307 atoms): 486 s on one H100."]}